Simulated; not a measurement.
{"material": "amorphous SiO₂/largely crystalline HfO₂ with an oxide layer of 50% B and 50% Sr", "family": "dipole layers between amorphous silica and largely crystalline hafnia", "design": {"dopant": "B", "codopant": "Sr", "share": 50}, "added_cations_1e14_per_cm2": {"B": 3.63, "Sr": 3.63}, "method": "Learned potentials made this structure. NEP89 quenched the two films, and PET-MAD relaxed them, and then, with every mass set to 25 u, melted the middle of the stack at 5000 K, held it at 3200 K for 4.5 ps, cooled it to 1400 K in 9 ps and then to 100 K, and relaxed it. r²SCAN at 500 eV (PAW, Γ point, dipole correction) then relaxed it for up to 12 steps, towards 0.12 eV/Å. Atoms tagged 0 stayed where the potentials put them, and those tagged 2 moved as one body. The undoped stacks' and crystalline oxides' values were calculated beforehand in the DFT code, with the same PAW files. A threshold shift is the vacuum step of a blank, which is the same stack with a layer of HfO₂, less this stack's.", "check_against_measurements": "This method missed its check: for six elements, differences between mean shifts were 0.32 V off, where 0.25 was allowed and predicting no change gives 0.44. That supports a large change's direction, and not its size. The other quantities are unchecked. No measured shift was compared for B. Measured with Sr alone, in other stacks: the most negative of five caps of unknown dose (Kirsch et al., Applied Physics Letters, 2008), whose shifts were 0.25 to 0.6 V in size (Sivasubramani et al., VLSI Symposium 2007).", "limits": "There is no silicon channel, gate metal or fixed charge, and the layer was put at the interface by hand. The potentials have no explicit long-range electrostatics. PET-MAD's energies favour large dipoles more than r²SCAN's do, so it probably exaggerates differences between layers. The slab's free faces can set its gap. The melt's height is fixed by an assumed volume for each oxide, which the added thickness mostly repeats.", "note": "This is one small glass. Its step scatters from glass to glass by 0.6 to 1.2 V, depending on the layer, so only the mean of many is a prediction. A state's shares are as the DFT code divides it among the atoms, and another division would give other shares.", "zero_of_the_shifts": "The blank only adds HfO₂ to HfO₂, which should shift nothing, yet its vacuum step lies 0.26 ± 0.05 V from that of the stack with no layer, for an unknown cause. So the zero of these shifts is unsure by about that much, and those from the blank were mostly more negative than the measured ones.", "threshold_shift_of_all_cells_V": {"mean": -0.779, "standard_error": 0.09, "cells": 127, "mean_from_the_stack_with_no_layer": -0.516}, "r2SCAN": {"vacuum_step_hafnia_less_silica_eV": 0.565, "slab_gap_eV": 3.31, "highest_filled_state_shares": {"O": 0.96, "Si": 0.0, "Hf": 0.04, "Sr": 0.0, "B": 0.0}, "lowest_empty_state_shares": {"O": 0.63, "Si": 0.26, "Hf": 0.01, "Sr": 0.08, "B": 0.01}, "threshold_shift_V": -2.191, "largest_force_left_eV_per_angstrom": 0.074, "dopants": {"B": {"effective_coordination_number": 2.96, "oxygen_bond_angstrom": 1.37, "share_of_its_oxygens_on_Si": 0.33, "share_of_its_oxygens_on_Hf": 0.67}, "Sr": {"effective_coordination_number": 6.43, "oxygen_bond_angstrom": 2.607, "share_of_its_oxygens_on_Si": 0.42, "share_of_its_oxygens_on_Hf": 0.75}}, "Si_O_Si_bridges": 40, "oxygens_on_one_Si": 16, "O_O_bonds": 0}, "structure_from_the_learned_potentials": {"cell_angstrom": [10.5, 10.5, 29.0], "elements": "O Si O O O O O O O O O O O Si Si Si O O Si Si O O O O Si Si O Si Si O Si O Si O O O O Si O Si Si O O O Si O O O O O Si O O O O O O O Si O Si O Si O O Si Si Si Si O O O O Hf O O O Hf O O O Hf O O Hf O O Hf Hf O O Hf O O O O Hf O O O O Hf Hf O Hf O Hf Hf O Hf O O O Hf O O Hf O O Hf O O O Hf Hf O Hf O O O O Hf Hf O O Hf O O O O O Hf O O O O O Sr B B O O O Sr O B B O Sr O Sr O", "tags": "100110001110111100110010000011100110110001111101011010011110000111001100121121222111221122211111122121222221211212221121221121112212211221112221111111111111111111", "positions_angstrom": [[8.18, 9.217, 12.735], [8.002, 7.991, 6.144], [7.133, 3.147, 7.515], [7.994, 6.429, 9.513], [1.159, 6.778, 10.57], [8.863, 3.274, 5.607], [6.727, 7.056, 5.757], [1.797, 2.548, 8.594], [9.633, 7.006, 12.165], [3.122, 5.266, 10.988], [10.465, 6.463, 15.668], [3.029, 1.208, 6.68], [0.371, 9.014, 11.901], [7.292, 9.629, 14.031], [7.859, 1.994, 14.011], [4.273, 6.449, 11.292], [7.755, 9.486, 5.482], [6.931, 1.698, 5.258], [7.002, 4.061, 16.186], [10.356, 7.939, 16.321], [6.109, 5.636, 7.89], [7.339, 0.576, 7.619], [0.659, 4.358, 9.83], [2.779, 5.827, 8.496], [5.842, 5.8, 6.303], [6.678, 1.872, 8.385], [9.803, 2.257, 8.063], [6.895, 0.259, 6.06], [4.645, 8.964, 9.608], [1.117, 1.295, 12.668], [0.798, 7.423, 12.016], [10.271, 7.116, 8.275], [10.006, 3.238, 6.744], [4.265, 10.431, 15.221], [4.888, 2.198, 11.507], [5.298, 10.439, 6.062], [5.56, 5.883, 10.453], [6.522, 2.46, 11.437], [10.113, 4.796, 7.19], [2.876, 5.554, 6.896], [8.895, 7.682, 8.934], [7.06, 2.045, 9.946], [6.907, 3.913, 11.932], [5.752, 9.697, 13.506], [9.282, 8.602, 11.76], [2.531, 1.076, 10.773], [8.03, 8.326, 7.729], [3.799, 7.868, 10.516], [1.516, 6.285, 6.311], [7.171, 1.489, 12.604], [4.0, 0.813, 11.425], [4.183, 9.732, 8.228], [7.241, 8.717, 15.349], [0.881, 2.665, 6.095], [4.234, 6.1, 6.172], [8.963, 8.725, 10.172], [9.438, 5.943, 18.68], [4.881, 10.233, 10.602], [1.93, 5.505, 9.901], [3.01, 3.944, 6.703], [10.464, 6.344, 6.851], [6.355, 4.455, 5.488], [4.367, 0.51, 7.266], [9.301, 2.638, 13.803], [0.232, 1.859, 10.585], [6.372, 6.503, 9.234], [2.219, 2.569, 7.014], [7.271, 3.165, 5.902], [0.396, 2.765, 9.274], [5.932, 8.079, 9.158], [9.401, 7.14, 5.845], [5.075, 1.674, 8.168], [5.287, 5.206, 18.75], [9.168, 10.003, 23.314], [3.813, 7.438, 20.116], [0.937, 4.307, 13.173], [5.668, 8.54, 21.92], [10.176, 4.634, 17.39], [2.168, 0.762, 21.734], [2.169, 3.288, 21.922], [7.419, 0.797, 23.69], [5.57, 2.058, 18.622], [6.744, 3.275, 17.581], [4.102, 2.901, 17.258], [7.418, 7.421, 22.21], [3.917, 6.047, 23.681], [1.67, 7.044, 13.272], [3.214, 1.42, 16.158], [2.169, 10.005, 23.315], [3.92, 8.855, 23.741], [9.166, 0.757, 21.731], [3.754, 5.022, 17.315], [7.326, 7.268, 19.986], [9.525, 3.205, 18.563], [6.714, 0.512, 17.553], [7.894, 0.51, 14.765], [5.4, 7.143, 19.093], [3.919, 0.797, 23.685], [2.169, 8.538, 21.923], [9.853, 0.899, 17.258], [5.669, 6.014, 21.729], [0.874, 2.532, 14.177], [3.918, 2.172, 22.215], [9.168, 3.283, 21.925], [5.669, 4.756, 23.311], [7.415, 3.607, 23.74], [3.917, 7.423, 22.212], [8.413, 9.852, 16.763], [7.417, 8.855, 23.737], [2.146, 7.523, 18.849], [0.492, 7.618, 20.062], [0.42, 3.604, 23.74], [7.333, 2.091, 19.956], [5.669, 10.006, 23.314], [9.17, 8.534, 21.922], [0.416, 6.045, 23.69], [9.153, 7.821, 19.348], [3.259, 5.48, 15.356], [9.172, 6.007, 21.729], [2.353, 0.815, 19.648], [2.163, 6.011, 21.731], [3.919, 3.606, 23.74], [9.934, 9.244, 15.49], [1.434, 5.55, 14.647], [0.418, 7.418, 22.215], [1.906, 5.382, 18.044], [9.182, 1.358, 19.372], [5.791, 5.104, 15.866], [0.419, 8.854, 23.742], [7.418, 6.048, 23.682], [3.942, 7.073, 17.553], [2.168, 4.755, 23.313], [7.417, 2.17, 22.216], [1.72, 1.34, 17.72], [2.394, 9.482, 19.211], [0.419, 2.169, 22.214], [5.668, 3.289, 21.92], [2.976, 2.58, 14.616], [1.157, 8.145, 17.224], [3.981, 2.008, 19.981], [5.671, 0.763, 21.733], [9.169, 4.754, 23.314], [0.416, 0.795, 23.686], [8.794, 9.867, 18.916], [1.125, 0.989, 15.594], [8.988, 7.962, 17.303], [0.796, 3.888, 15.801], [9.249, 4.541, 11.934], [1.312, 1.364, 11.367], [0.65, 1.048, 16.878], [8.505, 4.609, 16.25], [3.766, 0.318, 12.945], [0.506, 1.594, 20.104], [4.787, 4.144, 13.647], [6.867, 2.964, 14.882], [5.652, 10.114, 17.771], [4.594, 10.346, 13.905], [4.607, 6.496, 12.841], [7.752, 4.629, 19.791], [5.909, 8.808, 17.901], [4.991, 7.468, 15.21], [4.477, 0.358, 17.931]]}, "structure_after_r2SCAN": {"cell_angstrom": [10.5, 10.5, 29.0], "elements": "O Si O O O O O O O O O O O Si Si Si O O Si Si O O O O Si Si O Si Si O Si O Si O O O O Si O Si Si O O O Si O O O O O Si O O O O O O O Si O Si O Si O O Si Si Si Si O O O O Hf O O O Hf O O O Hf O O Hf O O Hf Hf O O Hf O O O O Hf O O O O Hf Hf O Hf O Hf Hf O Hf O O O Hf O O Hf O O Hf O O O Hf Hf O Hf O O O O Hf Hf O O Hf O O O O O Hf O O O O O Sr B B O O O Sr O B B O Sr O Sr O", "tags": "100110001110111100110010000011100110110001111101011010011110000111001100121121222111221122211111122121222221211212221121221121112212211221112221111111111111111111", "positions_angstrom": [[8.087, 9.013, 12.666], [8.002, 7.991, 6.144], [7.133, 3.147, 7.515], [7.996, 6.427, 9.5], [1.209, 6.778, 10.556], [8.863, 3.274, 5.607], [6.727, 7.056, 5.757], [1.797, 2.548, 8.594], [9.619, 6.873, 12.084], [3.137, 5.205, 10.957], [10.23, 6.197, 15.433], [3.029, 1.208, 6.68], [0.341, 8.898, 11.977], [7.171, 9.387, 13.95], [7.756, 1.752, 13.965], [4.277, 6.396, 11.278], [7.755, 9.486, 5.482], [6.931, 1.698, 5.258], [6.85, 3.759, 16.127], [10.249, 7.652, 16.135], [6.109, 5.636, 7.89], [7.339, 0.576, 7.619], [0.662, 4.354, 9.817], [2.779, 5.827, 8.496], [5.842, 5.8, 6.303], [6.678, 1.872, 8.385], [9.803, 2.257, 8.063], [6.895, 0.259, 6.06], [4.648, 8.929, 9.591], [1.042, 1.086, 12.582], [0.784, 7.31, 12.03], [10.271, 7.116, 8.275], [10.006, 3.238, 6.744], [4.124, 10.091, 15.104], [4.827, 2.127, 11.491], [5.298, 10.439, 6.062], [5.582, 5.851, 10.451], [6.463, 2.376, 11.434], [10.113, 4.796, 7.19], [2.876, 5.554, 6.896], [8.895, 7.682, 8.934], [7.04, 2.042, 9.938], [6.82, 3.817, 11.977], [5.66, 9.51, 13.375], [9.27, 8.483, 11.752], [2.505, 1.01, 10.705], [8.03, 8.326, 7.729], [3.822, 7.823, 10.5], [1.516, 6.285, 6.311], [7.121, 1.332, 12.511], [3.958, 0.738, 11.382], [4.183, 9.732, 8.228], [7.096, 8.44, 15.235], [0.881, 2.665, 6.095], [4.234, 6.1, 6.172], [8.998, 8.713, 10.165], [9.197, 5.594, 18.554], [4.894, 10.2, 10.567], [1.934, 5.484, 9.897], [3.01, 3.944, 6.703], [10.464, 6.344, 6.851], [6.355, 4.455, 5.488], [4.367, 0.51, 7.266], [9.204, 2.399, 13.799], [0.218, 1.829, 10.544], [6.381, 6.491, 9.236], [2.219, 2.569, 7.014], [7.271, 3.165, 5.902], [0.394, 2.772, 9.27], [5.931, 8.058, 9.126], [9.401, 7.14, 5.845], [5.075, 1.674, 8.168], [5.118, 4.894, 18.645], [8.96, 9.547, 23.176], [3.591, 7.049, 19.977], [0.882, 4.069, 13.119], [5.46, 8.084, 21.783], [10.004, 4.285, 17.341], [1.96, 0.306, 21.596], [1.96, 2.832, 21.785], [7.21, 0.341, 23.552], [5.405, 1.695, 18.522], [6.574, 2.962, 17.508], [3.95, 2.576, 17.163], [7.209, 6.965, 22.073], [3.708, 5.591, 23.544], [1.62, 6.837, 13.272], [3.075, 1.087, 16.085], [1.96, 9.549, 23.178], [3.711, 8.399, 23.604], [8.958, 0.301, 21.593], [3.619, 4.696, 17.217], [7.132, 6.888, 19.865], [9.341, 2.849, 18.466], [6.584, 0.19, 17.403], [7.768, 0.259, 14.681], [5.218, 6.823, 18.998], [3.71, 0.341, 23.548], [1.96, 8.082, 21.786], [9.712, 0.549, 17.176], [5.46, 5.558, 21.591], [0.79, 2.281, 14.129], [3.71, 1.716, 22.077], [8.96, 2.827, 21.788], [5.46, 4.3, 23.173], [7.207, 3.151, 23.603], [3.708, 6.967, 22.075], [8.286, 9.521, 16.671], [7.209, 8.399, 23.6], [1.973, 7.183, 18.683], [0.309, 7.242, 19.885], [0.211, 3.148, 23.603], [7.118, 1.704, 19.83], [5.461, 9.55, 23.176], [8.961, 8.078, 21.785], [0.207, 5.589, 23.553], [8.96, 7.469, 19.247], [3.15, 5.201, 15.266], [8.963, 5.551, 21.592], [2.145, 0.446, 19.542], [1.954, 5.555, 21.594], [3.71, 3.15, 23.602], [9.781, 8.966, 15.342], [1.311, 5.302, 14.616], [0.209, 6.962, 22.078], [1.741, 5.068, 17.906], [8.977, 0.982, 19.27], [5.66, 4.822, 15.808], [0.21, 8.398, 23.604], [7.209, 5.592, 23.544], [3.798, 6.755, 17.444], [1.959, 4.299, 23.176], [7.209, 1.714, 22.078], [1.564, 1.039, 17.619], [2.196, 9.137, 19.022], [0.21, 1.713, 22.077], [5.46, 2.833, 21.782], [2.87, 2.286, 14.57], [1.129, 7.768, 16.928], [3.793, 1.6, 19.835], [5.462, 0.307, 21.596], [8.96, 4.298, 23.176], [0.208, 0.339, 23.548], [8.579, 9.509, 18.819], [0.964, 0.706, 15.49], [8.956, 7.674, 17.203], [0.671, 3.63, 15.724], [9.136, 4.431, 12.088], [1.276, 1.266, 11.302], [0.5, 0.738, 16.782], [8.365, 4.271, 16.147], [3.689, 0.17, 12.861], [0.299, 1.201, 19.972], [4.643, 3.98, 13.612], [6.712, 2.679, 14.812], [5.53, 9.782, 17.606], [4.49, 10.111, 13.8], [4.585, 6.411, 12.829], [7.539, 4.264, 19.704], [5.786, 8.472, 17.749], [4.821, 7.274, 15.216], [4.344, 0.004, 17.746]]}, "run_times": ["melt and quench of 2 cells with the learned potential PET-MAD, 64 runs (162 atoms): 2,868 to 6,389 s each on 4 vCPUs (AMD EPYC).", "r²SCAN relaxation, 128 runs (162 atoms): 114 to 1,656 s each on 16 vCPUs (AMD EPYC, Intel Xeon).", "HSE06 single point, 4 runs (162 atoms): 556 to 766 s each on 16 vCPUs (AMD EPYC, Intel Xeon)."]}